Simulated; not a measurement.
{"film": "amorphous In–Ga–Zn oxide (In:Ga:Zn = 3:2:1)", "defect": "one added H", "series": "Added H atoms in amorphous In–Ga–Zn oxide (In:Ga:Zn = 3:2:1), from site to site", "method": "Plane-wave PAW DFT in our DFT code, at the one k-point (¼, ¼, ¼) and at the film's own fixed lattice. r²SCAN found the structures, with the middle of a smooth cutoff at 330 eV in the searches and then at 540 eV. HSE06, DD-PBE0 and HISS are single points at those structures, at 510 eV. DD-PBE0 has 1/ε∞ = 0.267 of exact exchange, by the film's calculated ε∞, and HISS is a double range-separated hybrid. An even number of electrons was relaxed without spin, and then tested for a lower magnetic state in r²SCAN, but in the hybrids only at saddles with a narrow gap. \"HSE06, relaxed\" is no single point, but has each structure converged again in HSE06. At each charge DFT relaxed starting structures about the site, and for a full shell that stayed there a learned potential proposed more. The lowest form at the site was taken, which needn't be the lowest in the cell. Where hops were searched, it then settled, step by step, into any lower minimum that it reaches with its electrons kept, either over less than 0.2 eV or, if that minimum is no hop away, by a way no higher than its lowest hop. Values are for the settled form unless they say otherwise. H was searched throughout one sphere, of radius 3.5 Å about an O, so its forms lie at different places. At +1 it's a hydroxyl. At −1 it was searched as H⁻ on metal, and separately as a hydroxyl beside two electrons that metals trap within 4.2 Å of the H, and a level takes the lower of those in each method unless it says otherwise. That second search mostly began by drawing two metals together as the O between them made way. It had no learned potential, hops or settling, so how fast its form arises is unknown, and charge 0 wasn't started from it. A hop moves an O or H by over 1.5 Å to another site, or changes what an H is bonded to. It keeps any trapped electrons at every minimum and saddle on its way, and in r²SCAN has a barrier back of at least 0.15 eV. Its barrier is r²SCAN's highest saddle over the start, with no zero-point energy or correction for images. Where it has several, those within 0.1 eV of that one were tested too, and some lower ones, as where its prefactor is large. Its rate adds the waiting time over any of them that lengthens the wait by a quarter or more in some method. An untested one may still be the slowest. A rate is along that one way, and counts no time in any minimum but the start. A hop's end may fall further. A single hop may be undone, so these aren't the activation energies of diffusion. Climbing-image nudged elastic bands (NEBs) ran towards the likeliest neighbouring minima. A saddle was sought at each hump, and any that converged was relaxed down both sides, until saddles, or NEBs with no hump, joined the two ends, or a few rounds had run. The lowest hops found are given, with each sort of end in turn. Rates are from harmonic transition-state theory with quantum modes and no thermal expansion, times Skodje and Truhlar's tunnelling factor for a parabolic barrier. A prefactor is one saddle's rate divided by exp(−barrier/kT), so it includes the zero-point energy, which the barrier leaves out. Every method's rate has r²SCAN's prefactor, in which any other mode within 15 cm⁻¹ of zero counts as 15. The modes are the whole cell's, at the lower cutoff. Structures and charges are r²SCAN's. In, Ga and Zn count as bonded to O within 2.65, 2.35 and 2.5 Å, and to H within 2.45, 2.2 and 2.25. A bond to O is broken or made if it passes that by 0.15 Å on both sides. Coordinates are in Å from the O, the vacant site, the H or the middle of two H.", "film's_making": "The film is modelled by 8 cubic, periodic and stoichiometric cells of 174 atoms, with no surface and no hydrogen of their own. A learned potential cooled each from a melt, at 10 K/ps from 1,900 to 700 K, at no pressure. r²SCAN relaxed the cells to zero pressure, though a cube keeps a shear stress of about 1 GPa, and aged them: it put a vacancy (neutral, and +2) or a proton at each O, or a hydride beside each metal atom, relaxed, undid that and relaxed again, and kept any form that was over 0.04 eV lower with no O–O or metal–metal bond. A wider search can still find lower ones. A sputtered or ALD film isn't made so, and its structure may differ.", "known_errors": "At 34 sites r²SCAN's search was repeated with twice the effort and another seed. Of their 50 lowest barriers, 37 stayed within 0.05 eV. The rest moved by a median of 24%, and three several-fold, mostly as the defect began in another form. At the full cutoff and with opposite finite differences, 12 hops' r²SCAN prefactors moved by 0.08 of a decade (root mean square; 20%), but the harmonic approximation itself wasn't tested. Converged again in cells eight times as large, in r²SCAN at the lower cutoff, 61 barriers moved by 0.10 eV (root mean square; 12% of their mean), and most where the defect rearranges the film widely. Nine more had saddles whose filled level lay over r²SCAN's conduction edge or within 0.3 eV of it, and at least four of those ionised. Even with their electrons kept at the defect, the nine fell by 25% on average (17% in HSE06 at those structures), and two by over 75%. At the same structures, 31 r²SCAN barriers differed in VASP by 0.05 eV (root mean square; 6%). Against the RPA at the same structures, 36 barriers of defects with H were on average 12% lower in r²SCAN, and 7 to 8% in HSE06 and DD-PBE0, while HISS's scattered by 12%. For 24 of bare vacancies, the root mean square difference was 5% in HSE06 and DD-PBE0, 10% in r²SCAN and 14% in HISS. ", "lab_check": "We found no measurement of single hops in a film, or of H⁻'s, so only H⁺'s long-range diffusion was tested. For H⁺ in crystalline In₂O₃, HSE06's diffusivity at 450 °C was 6 times the measured one, within our bar of 30 times, but its activation energy was 44% (0.21 eV) too high, which misses our bar of 25%. In amorphous InGaZnO₄, HSE06's diffusivity (a geometric mean of eight cells) was off from four measured ones by a factor of 12 (from the logarithms' root mean square), within the bar of 30, being about 12 times too low at 100 °C and 19 times too high at 400. Its activation energy was 54% (0.44 eV) over the slope through those four, which misses the bar of 25%, and the other methods' were 46 to 68% over. The search was widened after the first comparison, in which HSE06 had a factor of 14 and 61%. The four are from one study, by way of a later paper's figure, of films rich in H whose ratio we took to be 1:1:1, and don't lie on one line: deuterium's slope up to 200 °C is 0.89 eV, and H's from 300 °C is 1.29. In crystalline ZnO, where we set no bar as measured slopes disagree, HSE06's diffusivity at 300 °C was about 85 times two measured ones, which traps may lower. Models of films' anneals and transistors' drift that were built on like calculations have missed their tests against measurements.", "cell": {"atoms": "In36 Ga24 Zn12 O102", "side_Å": 13.07, "film's_density_g/cm³": 6.15}, "site": "cell 7, site 80, an O that was chosen at random, apart from its cell's others", "charges": [{"charge": "+1", "start": {"hydrogen_is": "a hydroxyl", "hydrogen": [{"nearest_O_Å": 0.975, "next_O_Å": 1.93, "between_those_O_Å": 2.85, "nearest_O's_metals": "Ga at 1.97 Å (5 O), In at 2.22 Å (6 O), In at 2.47 Å (6 O)", "Bader_charge_e": 0.6}]}, "search": "16 relaxations at neighbouring places, 20 NEBs and 18 saddles", "hops": [{"hop": "the proton moves to another O", "saddles_on_the_way": 1, "H_moves_Å": [3.02], "film's_change": {"furthest_move": "In by 0.93 Å", "move_over_0.5_Å": "1 In and 1 O", "bonds_broken": "2 In–O", "bonds_made": "2 In–O"}, "saddle": {"its_unstable_mode_moves_most": "H", "hydrogen": [{"nearest_O_Å": 1.107, "next_O_Å": 1.39, "between_those_O_Å": 2.48, "nearest_O's_metals": "Ga at 1.84 Å (4 O), In at 2.08 Å (6 O), Ga at 2.33 Å (5 O)", "Bader_charge_e": 0.61}], "atoms_within_3.5_Å_of_the_moving_H_xyz": "H 0.00 0.00 0.00; O 0.85 -0.65 0.26; O -1.11 0.83 -0.06; In 1.04 0.26 2.11; O 1.11 0.89 -1.93; Ga 2.19 -0.28 -0.94; In -1.17 0.50 -2.13; In -2.20 -0.48 1.13; O -1.05 -1.62 -1.97; O -1.30 -2.36 0.75; O 1.82 2.10 0.67; Ga 0.59 -2.86 0.96; Ga 1.48 2.53 -1.07; O -0.96 -0.41 2.95; O 1.11 -2.00 2.53; O -0.18 2.19 2.62", "imaginary_wavenumber_cm⁻¹": 251}, "end": {"hydrogen_is": "a hydroxyl", "hydrogen": [{"nearest_O_Å": 0.979, "next_O_Å": 2.18, "between_those_O_Å": 3.11, "nearest_O's_metals": "In at 2.17 Å (5 O), In at 2.21 Å (6 O), In at 2.61 Å (6 O)", "Bader_charge_e": 0.59}]}, "end_over_the_start_eV": {"r²SCAN": 0.25, "HSE06": 0.25, "DD-PBE0": 0.26, "HISS": 0.28, "HSE06, relaxed": 0.23}, "barrier_eV": {"r²SCAN": 0.84, "HSE06": 0.86, "DD-PBE0": 0.88, "HISS": 0.97, "HSE06, relaxed": 0.84}, "barrier's_range_across_methods": {"eV": 0.14, "percent_of_their_mean": 16}, "zero-point_change_eV": -0.08, "rates": {"100 °C": {"prefactor_THz": 170.0, "log10_of_the_rate_per_second": {"r²SCAN": 3.0, "HSE06": 2.6, "DD-PBE0": 2.4, "HISS": 1.1, "HSE06, relaxed": 2.8}, "range_in_decades": 1.9, "H's_rate_over_D's": 2.2}, "250 °C": {"prefactor_THz": 83.0, "log10_of_the_rate_per_second": {"r²SCAN": 5.9, "HSE06": 5.6, "DD-PBE0": 5.5, "HISS": 4.5, "HSE06, relaxed": 5.8}, "range_in_decades": 1.3, "H's_rate_over_D's": 1.8}, "400 °C": {"prefactor_THz": 55.0, "log10_of_the_rate_per_second": {"r²SCAN": 7.5, "HSE06": 7.3, "DD-PBE0": 7.2, "HISS": 6.4, "HSE06, relaxed": 7.4}, "range_in_decades": 1.0, "H's_rate_over_D's": 1.6}}}, {"hop": "the proton moves to another O", "saddles_on_the_way": 1, "H_moves_Å": [2.34], "film's_change": {"furthest_move": "In by 1.05 Å", "move_over_0.5_Å": "2 In and 2 O", "bonds_broken": "3 In–O and 1 Ga–O", "bonds_made": "2 In–O"}, "saddle": {"its_unstable_mode_moves_most": "In", "hydrogen": [{"nearest_O_Å": 1.056, "next_O_Å": 1.51, "between_those_O_Å": 2.55, "nearest_O's_metals": "Ga at 1.84 Å (4 O), In at 2.04 Å (5 O)", "Bader_charge_e": 0.62}], "moving_O's_metals": "Ga at 1.86 Å (5 O), Zn at 1.98 Å (4 O), In at 2.25 Å (6 O)", "atoms_within_3.5_Å_of_the_moving_O_xyz": "O 0.00 0.00 0.00; Ga 0.51 -0.54 1.71; Zn 0.98 1.50 -0.86; In 0.25 -2.03 -0.93; O -0.05 -2.30 1.19; O -0.01 1.09 -2.52; O 0.57 1.48 2.46; In -2.75 0.93 0.51; O -2.86 -1.20 0.79; O 2.26 -0.73 2.21; O 2.96 1.11 -0.86; Ga -1.78 0.77 -2.67; O -1.82 -2.17 -1.71; O 0.86 3.26 -0.03; O -3.11 0.42 -1.44; O -0.66 -0.75 3.31; O 2.43 -2.09 -1.38", "imaginary_wavenumber_cm⁻¹": 61}, "end": {"hydrogen_is": "a hydroxyl", "hydrogen": [{"nearest_O_Å": 1.026, "next_O_Å": 1.62, "between_those_O_Å": 2.62, "nearest_O's_metals": "Ga at 1.84 Å (4 O), In at 2.06 Å (5 O)", "Bader_charge_e": 0.63}]}, "end_over_the_start_eV": {"r²SCAN": 0.63, "HSE06": 0.59, "DD-PBE0": 0.6, "HISS": 0.59, "HSE06, relaxed": 0.58}, "barrier_eV": {"r²SCAN": 0.87, "HSE06": 0.9, "DD-PBE0": 0.91, "HISS": 1.0, "HSE06, relaxed": 0.87}, "barrier's_range_across_methods": {"eV": 0.13, "percent_of_their_mean": 14}, "zero-point_change_eV": -0.04, "rates": {"100 °C": {"prefactor_THz": 31.0, "log10_of_the_rate_per_second": {"r²SCAN": 1.7, "HSE06": 1.4, "DD-PBE0": 1.2, "HISS": 0.0, "HSE06, relaxed": 1.7}, "range_in_decades": 1.7, "H's_rate_over_D's": 1.5}, "250 °C": {"prefactor_THz": 21.0, "log10_of_the_rate_per_second": {"r²SCAN": 5.0, "HSE06": 4.7, "DD-PBE0": 4.6, "HISS": 3.7, "HSE06, relaxed": 4.9}, "range_in_decades": 1.2, "H's_rate_over_D's": 1.4}, "400 °C": {"prefactor_THz": 17.0, "log10_of_the_rate_per_second": {"r²SCAN": 6.7, "HSE06": 6.5, "DD-PBE0": 6.4, "HISS": 5.8, "HSE06, relaxed": 6.7}, "range_in_decades": 0.9, "H's_rate_over_D's": 1.3}}}, {"hop": "the proton moves to another O", "saddles_on_the_way": 1, "H_moves_Å": [1.99], "film's_change": {"furthest_move": "Ga by 1.10 Å", "move_over_0.5_Å": "1 Ga", "bonds_broken": "1 Ga–O", "bonds_made": "2 Ga–O"}, "saddle": {"its_unstable_mode_moves_most": "H", "hydrogen": [{"nearest_O_Å": 1.013, "next_O_Å": 1.57, "between_those_O_Å": 2.47, "nearest_O's_metals": "Ga at 1.84 Å (4 O), In at 2.10 Å (6 O), Ga at 2.28 Å (5 O)", "Bader_charge_e": 0.64}], "atoms_within_3.5_Å_of_the_moving_H_xyz": "H 0.00 0.00 0.00; O 0.36 -0.57 0.75; O 0.38 0.84 -1.27; Ga 1.96 -0.82 -0.12; O -1.94 1.22 0.52; In -1.82 0.68 -1.54; O -1.64 -1.44 -1.40; In 0.37 0.55 2.53; Ga 0.88 2.47 -0.55; O 1.20 2.20 1.25; O 1.91 -1.46 -1.90; Ga 0.03 -2.71 1.46; O -1.85 -2.23 1.27; In -2.74 -0.34 1.62; O 1.76 -2.75 0.47; In 1.09 0.04 -3.22", "imaginary_wavenumber_cm⁻¹": 101}, "end": {"hydrogen_is": "a hydroxyl", "hydrogen": [{"nearest_O_Å": 1.017, "next_O_Å": 1.52, "between_those_O_Å": 2.53, "nearest_O's_metals": "Ga at 1.90 Å (4 O), In at 2.23 Å (6 O), In at 2.29 Å (6 O)", "Bader_charge_e": 0.64}]}, "end_over_the_start_eV": {"r²SCAN": 1.06, "HSE06": 1.05, "DD-PBE0": 1.07, "HISS": 1.2, "HSE06, relaxed": 1.05}, "barrier_eV": {"r²SCAN": 1.31, "HSE06": 1.34, "DD-PBE0": 1.35, "HISS": 1.49, "HSE06, relaxed": 1.33}, "barrier's_range_across_methods": {"eV": 0.18, "percent_of_their_mean": 13}, "zero-point_change_eV": -0.03, "rates": {"100 °C": {"prefactor_THz": 4.0, "log10_of_the_rate_per_second": {"r²SCAN": -5.1, "HSE06": -5.4, "DD-PBE0": -5.7, "HISS": -7.5, "HSE06, relaxed": -5.4}, "range_in_decades": 2.4, "H's_rate_over_D's": 1.3}, "250 °C": {"prefactor_THz": 2.9, "log10_of_the_rate_per_second": {"r²SCAN": -0.2, "HSE06": -0.4, "DD-PBE0": -0.6, "HISS": -1.9, "HSE06, relaxed": -0.4}, "range_in_decades": 1.7, "H's_rate_over_D's": 1.2}, "400 °C": {"prefactor_THz": 2.5, "log10_of_the_rate_per_second": {"r²SCAN": 2.6, "HSE06": 2.4, "DD-PBE0": 2.3, "HISS": 1.2, "HSE06, relaxed": 2.4}, "range_in_decades": 1.3, "H's_rate_over_D's": 1.2}}}]}, {"charge": "−1", "start": {"hydrogen_is": "H on metal", "hydrogen": [{"nearest_O_Å": 2.26, "its_metals": "Ga at 1.53 Å (3 O), In at 2.32 Å (6 O)", "Bader_charge_e": -0.36}]}, "search": "43 relaxations at neighbouring places, 19 NEBs and 24 saddles", "hops": [{"hop": "from H on metal to a hydroxyl", "saddles_on_the_way": 1, "H_moves_Å": [1.8], "film's_change": {"furthest_move": "In by 0.45 Å"}, "saddle": {"its_unstable_mode_moves_most": "H", "hydrogen": [{"nearest_O_Å": 1.346, "next_O_Å": 2.94, "between_those_O_Å": 3.99, "nearest_O's_metals": "In at 2.17 Å (6 O), In at 2.19 Å (6 O), In at 2.25 Å (6 O)", "its_metals": "Ga at 1.76 Å (3 O), In at 2.43 Å (6 O)", "Bader_charge_e": 0.09}], "atoms_within_3.5_Å_of_the_moving_H_xyz": "H 0.00 0.00 0.00; O 0.10 -0.38 1.29; Ga -0.51 0.42 -1.64; In -1.09 1.43 1.63; Ga 0.00 -2.56 -1.44; O -0.99 -1.33 -2.43; In -0.50 -2.43 1.71; O 1.79 -2.18 -1.25; O 2.81 -0.01 1.37; O 0.71 0.95 -2.98; O -2.46 2.08 0.16; Zn 2.81 -1.71 0.39; O -1.13 -3.12 -0.16; In 1.49 0.02 3.01; O -1.83 1.42 -2.55; O -2.63 0.23 2.28", "imaginary_wavenumber_cm⁻¹": 1151}, "end": {"hydrogen_is": "a hydroxyl", "hydrogen": [{"nearest_O_Å": 0.969, "next_O_Å": 2.08, "between_those_O_Å": 2.58, "nearest_O's_metals": "In at 2.14 Å (6 O), In at 2.26 Å (5 O), In at 2.27 Å (6 O)", "Bader_charge_e": 0.58}], "trapped_electrons": {"of_the_highest_filled_level": "Ga with 3 O has 30% (and gains 0.84 e), In with 5 O has 11% (and gains 0.26 e)", "closest_of_those_metals": "Ga–In at 2.84 Å, against 3.33 in the perfect film"}}, "end_over_the_start_eV": {"r²SCAN": -0.06, "HSE06": -0.08, "DD-PBE0": -0.06, "HISS": 0.09, "HSE06, relaxed": -0.07}, "barrier_eV": {"r²SCAN": 0.47, "HSE06": 0.54, "DD-PBE0": 0.57, "HISS": 0.76, "HSE06, relaxed": 0.55}, "barrier's_range_across_methods": {"eV": 0.29, "percent_of_their_mean": 51}, "zero-point_change_eV": -0.09, "rates": {"100 °C": {"prefactor_THz": 72.0, "log10_of_the_rate_per_second": {"r²SCAN": 7.5, "HSE06": 6.6, "DD-PBE0": 6.2, "HISS": 3.5, "HSE06, relaxed": 6.4}, "range_in_decades": 4.0, "H's_rate_over_D's": 3.7}, "250 °C": {"prefactor_THz": 22.0, "log10_of_the_rate_per_second": {"r²SCAN": 8.8, "HSE06": 8.2, "DD-PBE0": 7.9, "HISS": 6.0, "HSE06, relaxed": 8.0}, "range_in_decades": 2.8, "H's_rate_over_D's": 2.3}, "400 °C": {"prefactor_THz": 14.0, "log10_of_the_rate_per_second": {"r²SCAN": 9.6, "HSE06": 9.1, "DD-PBE0": 8.9, "HISS": 7.4, "HSE06, relaxed": 9.0}, "range_in_decades": 2.2, "H's_rate_over_D's": 1.9}}}, {"hop": "H moves among the metals", "saddles_on_the_way": 2, "H_moves_Å": [2.8], "film's_change": {"furthest_move": "O by 1.50 Å", "move_over_0.5_Å": "4 O, 2 In and 1 Ga", "bonds_broken": "3 In–O", "bonds_made": "2 In–O and 2 Ga–O"}, "saddle": {"its_unstable_mode_moves_most": "H", "hydrogen": [{"nearest_O_Å": 2.512, "its_metals": "In at 1.97 Å (4 O)", "Bader_charge_e": -0.47}], "atoms_within_3.5_Å_of_the_moving_H_xyz": "H 0.00 0.00 0.00; In 0.99 1.57 0.65; Ga -1.02 -1.90 -0.73; O -0.63 1.45 1.95; O 0.17 -1.45 -2.08; O -0.87 -2.49 1.01; In -1.42 -0.84 2.30; O 2.76 0.42 0.56; O 0.52 2.65 -1.13; O -2.37 -0.95 -1.61; O -3.01 -0.19 1.06; In -1.46 2.32 -1.97; Zn 3.17 -0.24 -1.20", "imaginary_wavenumber_cm⁻¹": 90}, "end": {"hydrogen_is": "H on metal", "hydrogen": [{"nearest_O_Å": 2.456, "its_metals": "In at 1.85 Å (4 O), In at 2.18 Å (4 O)", "Bader_charge_e": -0.44}]}, "end_over_the_start_eV": {"r²SCAN": 0.37, "HSE06": 0.39, "DD-PBE0": 0.42, "HISS": 0.59, "HSE06, relaxed": 0.39}, "barrier_eV": {"r²SCAN": 0.79, "HSE06": 0.83, "DD-PBE0": 0.85, "HISS": 1.02, "HSE06, relaxed": 0.83}, "barrier's_range_across_methods": {"eV": 0.23, "percent_of_their_mean": 27}, "zero-point_change_eV": -0.08, "rates": {"100 °C": {"prefactor_THz": 13.0, "log10_of_the_rate_per_second": {"r²SCAN": 2.5, "HSE06": 2.0, "DD-PBE0": 1.6, "HISS": -0.6, "HSE06, relaxed": 2.0}, "range_in_decades": 3.1, "H's_rate_over_D's": 1.7}, "250 °C": {"prefactor_THz": 7.0, "log10_of_the_rate_per_second": {"r²SCAN": 5.3, "HSE06": 4.9, "DD-PBE0": 4.7, "HISS": 3.0, "HSE06, relaxed": 4.9}, "range_in_decades": 2.2, "H's_rate_over_D's": 1.4}, "400 °C": {"prefactor_THz": 5.2, "log10_of_the_rate_per_second": {"r²SCAN": 6.8, "HSE06": 6.5, "DD-PBE0": 6.4, "HISS": 5.1, "HSE06, relaxed": 6.5}, "range_in_decades": 1.7, "H's_rate_over_D's": 1.3}}}]}], "note_on_the_runs": "A run of rough relaxations has up to four, with the time of all and the steps of the longest.", "run_times": ["rough r²SCAN relaxations of a search, in our DFT code, 16 runs (175 atoms): 167 to 1,066 s each on 4 vCPUs (AMD EPYC, Intel Xeon).", "rough r²SCAN bands, with their saddles and descents, in our DFT code, 39 runs (175 atoms): 284 to 7,436 s each on 4 vCPUs (AMD EPYC, Intel Xeon).", "r²SCAN saddle search and single point, in our DFT code, 5 runs (175 atoms): 359 to 1,474 s each on 8 vCPUs (AMD EPYC, Intel Xeon).", "single points in HSE06, DD-PBE0, HISS, with the search for lower states, in our DFT code, 10 runs (175 atoms): 41 to 81 s each on one H100.", "HSE06 saddle search and single point, in our DFT code, 5 runs (175 atoms): 34 to 37 s each on one H100.", "r²SCAN relaxation and single point, in our DFT code, 5 runs (175 atoms): 244 to 617 s each on 8 vCPUs (AMD EPYC, Intel Xeon).", "HSE06 relaxation and single point, in our DFT code, 5 runs (175 atoms): 25 to 27 s each on one H100.", "the whole cell's rough r²SCAN force constants, by finite differences, in our DFT code, 7 runs (175 atoms): 203 to 240 s each on one H100."]}